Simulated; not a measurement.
{"formula": "Sr2NiMoO6", "space_group": "Fm-3m", "property": "electronic permittivity and Born charges", "method": {"name": "HSE06 perturbation theory, with the ions held, on the structure from r²SCAN+U (U = 2.4 eV on Ni and 2.7 eV on Mo), in its magnetic order and averaged over that order's domains", "program": "dft", "known_error": "In our tests of HSE06 on 15 magnetic insulators, beside four in which it gave no value or didn't finish, the electronic permittivity was typically 6% from the measured one, and no crystal's mean error was much over 10%, except in two compounds of Eu, whose values were 20 and 51% too high."}, "notes": ["The indices and the reflectance, at normal incidence, hold well below the gap and above the vibrations, and the polarisability is by Clausius and Mossotti's relation.", "Tensors have x along a and y in the plane of a and b, and a Born tensor is that of the atom at its site's listed position, with a row for each direction of the field.", "The remaining notes are on the crystal's structure and ground state.", "A measured crystal that otherwise matches it is reported with a distortion to a lower symmetry, which the calculated one lacks.", "A real form can lie above another if it is made at high pressure or temperature. DFT can also misrank two forms, as r²SCAN puts rutile above anatase, and hcp Co above bcc.", "In our tests on oxides of divalent Mn or Ni, the gap in r²SCAN with a U was mostly too narrow, by up to 1.8 eV.", "r²SCAN+U can choose the wrong magnetic order, or give one to a crystal that really has none."], "caution": "Some of these results are doubtful; see the notes after them.", "structure": {"cell": {"a": 7.878}, "sites": [["Sr", "8c", 0.25, 0.25, 0.25], ["Ni", "4a", 0, 0, 0], ["Mo", "4b", 0.5, 0.5, 0.5], ["O", "24e", 0.2579, 0, 0]], "relaxed_in": "r²SCAN+U (U = 2.4 eV on Ni and 2.7 eV on Mo)", "starting_structure": "a calculated one from the Materials Project"}, "values": {"electronic_permittivity": 4.73, "refractive_index": 2.17, "principal_refractive_indices": [2.174, 2.174, 2.174], "birefringence": 0.0, "reflectance_below_the_gap": 0.137, "electronic_polarisability_Å3_per_formula_unit": 16.2, "electronic_permittivity_tensor": [[4.73, 0, 0], [0, 4.73, 0], [0, 0, 4.73]], "born_charges_e": [{"site": "Sr", "mean": 2.6}, {"site": "Ni", "mean": 2.54}, {"site": "Mo", "mean": 7.68}, {"site": "O", "mean": -2.57, "tensor": [[-4.31, 0, 0], [0, -1.7, 0], [0, 0, -1.7]]}]}, "ground_state": {"method": "r²SCAN+U", "program": "dft", "energy_above_hull_meV_per_atom": 6, "magnetic_order": "antiferromagnetic"}, "notes_on_the_results": {"notes": ["The structure's stability wasn't tested in HSE06. In r²SCAN+U a vibration at Γ is imaginary, at 115i cm⁻¹.", "The remaining notes are on the crystal's structure and ground state.", "The crystal lies 6 meV per atom above another structure of this formula, a measured one (COD 4031530) in space group I4/m."]}, "run_times": {"this_property": ["HSE06 single point (20 atoms, 25 k-points, spin-polarised): 34 s on 16 vCPUs (AMD EPYC).", "HSE06 DFPT permittivity and Born charges with their ground state (20 atoms, 25 k-points, spin-polarised): 5.2 min on 32 vCPUs (AMD EPYC).", "Together these used 2.9 vCPU-hours."]}}